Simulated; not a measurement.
{"formula": "C2H5LiO2", "space_group": "Pbca", "property": "relaxed structure and formation energy", "method": {"name": "r²SCAN+rVV10", "program": "dft", "known_error": "On molecular and organic crystals with hydrogen in our tests, none with a Hubbard U, it put 14 formation energies 0.1 eV per atom below their measured enthalpies, and made volumes 5% too small, on average. Its competing phases and elements may have used one too. Put on one zero, their energies agreed within 0.13 meV per atom in nine of ten, but about one magnetic run in fifty ended in another state."}, "notes": ["The hull is built from a list of measured and predicted phases of these elements, in the same method. Most of those were relaxed by a learned potential and then loosely by DFT, which in a few left the potential's cell as it was.", "The formation energy leaves out zero-point energy, which matters with so much hydrogen.", "An organic compound can lie far above the hull and still keep, since its bonds change only over high barriers.", "The groups are judged by their atoms' distances, and leave out bonds to metals.", "A label such as H1 counts that element's sites, in the structure's order.", "The formation energy is relative to bcc Li, H₂ molecules, graphite and O₂ molecules.", "Our list of phases has no other structure of this formula, so none was compared.", "The gap in r²SCAN+rVV10 is typically 20 to 30% too narrow, by our tests."], "values": {"formation_energy_eV_per_atom": -0.738, "energy_above_hull_meV_per_atom": 166, "cohesive_energy_eV_per_atom": 4.18, "band_gap_eV": 5.51, "gap_is_direct": false, "least_direct_gap_eV": 5.61, "density_g_per_cm3": 1.45, "volume_Å3_per_atom": 7.8, "magnetic_order": "none", "covalent_groups_of_non_metals_per_formula_unit": {"C2H5O2": 1}, "dimensions_of_bonding": 2, "is_polar": false, "nearest_neighbours_Å": {"H–O": 1.07, "H–C": 1.1, "Li–O": 1.88}, "neighbours": {"Li": "4 O (1 at 1.88, 2 at 1.95 and 1 at 1.99 Å) [LiO₄, with angles of 88 to 121°]", "H1, H2, H4 and H5": "1 C at 1.10 Å", "H3": "2 O at 1.07 and 1.39 Å (172° apart)", "C1 and C2": "2 H at 1.10 Å (107 to 108° apart), 1 O at 1.40 to 1.42 Å and 1 C at 1.52 Å (O–C–C 108 to 111°)", "O1": "1 H at 1.39 Å, 1 C at 1.40 Å and 2 Li at 1.88 and 1.95 Å", "O2": "1 H at 1.07 Å, 1 C at 1.42 Å and 2 Li at 1.95 and 1.99 Å"}, "shortest_distances_of_other_pairs_Å": {"Li–Li": 2.6}, "lowest_mixture_of_other_formulas": [{"formula": "CH4", "space_group": "I-43m", "share_of_atoms": 0.5, "formation_energy_eV_per_atom": -0.258, "structure_is_from": "the Materials Project"}, {"formula": "Li2CO3", "space_group": "C2/c", "share_of_atoms": 0.3, "formation_energy_eV_per_atom": -2.05, "structure_is_from": "the Materials Project"}, {"formula": "H2O", "space_group": "R-3", "share_of_atoms": 0.15, "formation_energy_eV_per_atom": -1.067, "structure_is_from": "the Materials Project"}, {"formula": "C", "share_of_atoms": 0.05}], "energy_above_that_mixture_meV_per_atom": 166}, "measured": ["Measured at 295 K: a = 5.028 Å, b = 8.043 Å and c = 16.030 Å (Mamak et al., Acta Crystallographica C, 1998; COD 2007420). The relaxed volume is 3.8% smaller. In the measured cell, the relaxed fractional coordinates put every atom but H within 0.06 Å of its measured place, and every H within 0.20 Å. A measured place of H is often rough, above all where it was found with X-rays, which hardly see H and put it too near the atom that it is bonded to.", "Measured: volume 8.10 Å³/atom (295 K, diffraction)."], "structure": {"cell": {"a": 5.013, "b": 7.895, "c": 15.76}, "sites": [["Li", "8c", 0.1274, 0.1411, 0.0136], ["H", "8c", 0.0788, 0.5204, 0.2925], ["H", "8c", 0.1268, 0.7353, 0.1972], ["H", "8c", 0.1628, 0.1065, 0.4222], ["H", "8c", 0.1917, 0.6327, 0.8319], ["H", "8c", 0.2127, 0.1132, 0.6316], ["C", "8c", 0.1023, 0.6874, 0.6393], ["C", "8c", 0.1244, 0.063, 0.8466], ["O", "8c", 0.0571, 0.7123, 0.0671], ["O", "8c", 0.1584, 0.5319, 0.4225]], "relaxed_in": "r²SCAN+rVV10", "before_relaxation": {"source": "a measured one from the Crystallography Open Database", "space_group": "Pbca", "cell": {"a": 5.028, "b": 8.043, "c": 16.03}, "sites": [["Li", "8c", 0.1331, 0.1367, 0.0141], ["H", "8c", 0.096, 0.5039, 0.2977], ["H", "8c", 0.101, 0.7403, 0.1897], ["H", "8c", 0.129, 0.117, 0.4248], ["H", "8c", 0.208, 0.622, 0.8354], ["H", "8c", 0.232, 0.133, 0.6332], ["C", "8c", 0.0941, 0.6904, 0.638], ["C", "8c", 0.1252, 0.063, 0.8487], ["O", "8c", 0.0467, 0.7112, 0.0659], ["O", "8c", 0.1552, 0.5316, 0.4232]]}}, "notes_on_the_results": {"notes": ["DFT reaches this structure both by itself and after a learned potential has taken the relaxation's first steps. No distortion of lower symmetry was looked for, except any that an order of spins or orbitals brings, so the crystal may be unstable against one.", "Through its 4 O, Li shares an edge with 1 Li, and corners with 2 Li (Li–O–Li 106°). That count leaves out C.", "The strongest bonds, judged by their lengths, form layers, and the shortest contact between those is H–H at 2.28 Å. Between atoms other than H it is C–C at 3.68 Å.", "The relaxed crystal is itself among the listed phases, and the Materials Project or the COD lists a sample in its space group.", "No moments survive from a start with parallel spins.", "The band gap is indirect, from a point near k = (0.4, 0, 0) to Γ. The least direct gap lies at a point near k = (0.2, 0, 0). Here k is in the reciprocal axes of the conventional cell."]}, "run_times": {"relaxation_and_ground_state": ["The learned potential PET-MAD, first guess at the structure, which DFT may not use (80 atoms): 75 s on 4 vCPUs (AMD EPYC).", "r²SCAN+rVV10 single point, 2 runs (80 atoms, spin-polarised): 12 s (12 k-points) and 15 s (18 k-points) on 16 vCPUs (AMD EPYC).", "r²SCAN+rVV10 relaxation, 4 runs (80 atoms): from 14 s (12 k-points, 7 steps) to 36 s (18 k-points, 13 steps) on 16 vCPUs (AMD EPYC), summing to 91 s.", "r²SCAN+rVV10 single point with band energies, 2 runs (80 atoms, 16 k-points): 11 s (bands at 18 k-points) and 22 s (bands at 37 k-points) on 16 vCPUs (AMD EPYC).", "Together these used 45 vCPU-minutes."]}}